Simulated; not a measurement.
{"material": "amorphous SiO₂/largely crystalline HfO₂ with an oxide layer of 75% Ge and 25% Ca", "family": "dipole layers between amorphous silica and largely crystalline hafnia", "design": {"dopant": "Ge", "codopant": "Ca", "share": 25}, "added_cations_1e14_per_cm2": {"Ca": 1.81, "Ge": 5.44}, "method": "Learned potentials made this structure. NEP89 quenched the two films, and PET-MAD relaxed them, and then, with every mass set to 25 u, melted the middle of the stack at 5000 K, held it at 3200 K for 4.5 ps, cooled it to 1400 K in 9 ps and then to 100 K, and relaxed it. r²SCAN at 500 eV (PAW, Γ point, dipole correction) then relaxed it for up to 12 steps, towards 0.12 eV/Å. Atoms tagged 0 stayed where the potentials put them, and those tagged 2 moved as one body. The undoped stacks' and crystalline oxides' values were calculated beforehand in the DFT code, with the same PAW files. A threshold shift is the vacuum step of a blank, which is the same stack with a layer of HfO₂, less this stack's.", "check_against_measurements": "This method missed its check: for six elements, differences between mean shifts were 0.32 V off, where 0.25 was allowed and predicting no change gives 0.44. That supports a large change's direction, and not its size. The other quantities are unchecked. No measured shift was compared for Ca. No measured shift was compared for Ge.", "limits": "There is no silicon channel, gate metal or fixed charge, and the layer was put at the interface by hand. The potentials have no explicit long-range electrostatics. PET-MAD's energies favour large dipoles more than r²SCAN's do, so it probably exaggerates differences between layers. The slab's free faces can set its gap. The melt's height is fixed by an assumed volume for each oxide, which the added thickness mostly repeats.", "note": "This is one small glass. Its step scatters from glass to glass by 0.6 to 1.2 V, depending on the layer, so only the mean of many is a prediction. A state's shares are as the DFT code divides it among the atoms, and another division would give other shares.", "zero_of_the_shifts": "The blank only adds HfO₂ to HfO₂, which should shift nothing, yet its vacuum step lies 0.26 ± 0.05 V from that of the stack with no layer, for an unknown cause. So the zero of these shifts is unsure by about that much, and those from the blank were mostly more negative than the measured ones. This layer's mean shift is negative from the blank and positive from the stack with no layer, so the calculation doesn't show which way it moves a threshold.", "threshold_shift_of_all_cells_V": {"mean": -0.26, "standard_error": 0.087, "cells": 128, "mean_from_the_stack_with_no_layer": 0.005}, "r2SCAN": {"vacuum_step_hafnia_less_silica_eV": -0.932, "slab_gap_eV": 3.847, "highest_filled_state_shares": {"O": 0.94, "Si": 0.0, "Hf": 0.04, "Ge": 0.0, "Ca": 0.02}, "lowest_empty_state_shares": {"O": 0.51, "Si": 0.01, "Hf": 0.28, "Ge": 0.19, "Ca": 0.01}, "threshold_shift_V": -0.77, "largest_force_left_eV_per_angstrom": 0.087, "dopants": {"Ca": {"effective_coordination_number": 4.0, "oxygen_bond_angstrom": 2.312, "share_of_its_oxygens_on_Si": 0.0, "share_of_its_oxygens_on_Hf": 0.88}, "Ge": {"effective_coordination_number": 4.04, "oxygen_bond_angstrom": 1.78, "share_of_its_oxygens_on_Si": 0.21, "share_of_its_oxygens_on_Hf": 0.71}}, "Si_O_Si_bridges": 45, "oxygens_on_one_Si": 6, "O_O_bonds": 0}, "structure_from_the_learned_potentials": {"cell_angstrom": [10.5, 10.5, 29.0], "elements": "O O O O O Si Si Si Si O Si Si O O O O O O O O Si Si O O Si Si O O O O Si O O Si Si O O Si O O Si Si Si Si O Si O O O O O O Si Si O O O Si O O O O O Si O O O O O Si O O Hf O Hf Hf Hf Hf O O O O O O O O O O O Hf O O O O O O O O O O O O O O Hf Hf Hf O O O O O Hf Hf Hf O O O O O Hf Hf Hf Hf Hf Hf O Hf O Hf Hf O O O O O Hf Hf O O Hf O O O Ge O O O O Ge O O Ge Ge O O O O Ca O O O Ge Ca Ge O", "tags": "0110100111100100111001010110001111000011111110111000011100000000001110012211112111212112212221211212122112122121212112121221222211221111212221121111111111111111111111", "positions_angstrom": [[1.5, 6.109, 8.607], [0.05, 1.735, 11.512], [0.125, 2.567, 13.961], [9.453, 1.032, 5.28], [9.64, 9.628, 11.854], [4.208, 8.184, 6.285], [9.647, 2.476, 6.075], [9.486, 5.814, 11.533], [0.222, 8.486, 11.435], [4.076, 9.511, 10.845], [6.847, 4.077, 9.361], [3.072, 6.487, 8.474], [7.533, 4.379, 7.976], [6.728, 6.921, 16.087], [8.498, 3.562, 5.661], [2.8, 2.696, 7.599], [2.093, 0.9, 9.829], [1.803, 3.494, 12.012], [5.877, 7.668, 11.318], [9.347, 2.106, 7.638], [7.524, 4.675, 6.39], [0.307, 3.057, 12.442], [7.769, 8.031, 7.719], [5.75, 2.997, 8.893], [6.704, 9.218, 7.748], [0.113, 6.87, 8.961], [7.935, 6.086, 11.927], [3.265, 4.152, 5.515], [8.193, 6.123, 6.005], [9.105, 8.671, 5.479], [3.114, 2.576, 11.986], [3.398, 10.466, 15.657], [9.041, 0.553, 9.783], [7.116, 2.326, 11.761], [9.963, 10.041, 5.791], [0.976, 9.902, 5.272], [5.645, 8.907, 6.564], [2.952, 1.328, 8.464], [5.982, 1.404, 11.029], [3.83, 2.69, 10.516], [6.409, 6.163, 11.394], [4.853, 8.259, 10.198], [9.386, 0.642, 11.348], [5.326, 4.094, 13.35], [9.686, 5.893, 9.892], [2.338, 2.895, 6.042], [4.256, 1.442, 17.703], [3.816, 7.008, 9.857], [6.315, 5.481, 9.928], [3.351, 7.867, 7.638], [0.69, 3.065, 5.91], [9.98, 10.101, 7.414], [4.397, 5.188, 6.153], [5.061, 1.88, 9.795], [5.826, 8.906, 9.082], [5.406, 5.348, 12.359], [5.934, 4.643, 5.95], [2.359, 10.478, 5.887], [3.961, 5.355, 7.721], [3.424, 9.337, 5.465], [2.252, 0.192, 7.519], [2.692, 1.472, 5.292], [4.458, 0.77, 8.727], [8.807, 7.499, 6.612], [10.143, 7.243, 7.475], [4.354, 6.725, 5.538], [0.298, 8.238, 9.824], [7.655, 3.351, 10.598], [8.192, 1.253, 12.256], [9.003, 0.622, 8.195], [7.481, 0.161, 7.765], [1.641, 9.099, 11.896], [4.066, 5.065, 23.299], [5.216, 3.314, 23.724], [8.329, 8.545, 19.589], [10.32, 1.677, 15.701], [2.956, 8.639, 16.244], [0.446, 10.29, 18.459], [10.466, 3.323, 23.728], [1.927, 1.405, 18.411], [4.176, 6.695, 19.682], [4.232, 10.375, 19.747], [2.774, 3.321, 23.675], [7.206, 1.374, 17.964], [5.537, 5.065, 21.91], [9.965, 1.669, 17.861], [9.807, 8.578, 18.012], [5.536, 8.566, 21.908], [10.463, 10.322, 23.723], [8.366, 1.731, 19.578], [8.021, 10.321, 23.674], [8.063, 8.57, 21.716], [5.537, 1.568, 21.905], [8.325, 2.634, 15.723], [2.771, 10.318, 23.671], [9.514, 3.556, 19.41], [6.932, 6.858, 20.0], [2.815, 1.573, 21.716], [1.58, 7.146, 20.107], [2.814, 8.572, 21.711], [1.658, 3.073, 20.144], [5.213, 10.317, 23.72], [5.211, 6.815, 23.723], [9.427, 6.582, 19.437], [5.702, 10.346, 18.226], [1.402, 10.323, 22.198], [3.4, 1.823, 19.725], [8.065, 5.069, 21.718], [10.462, 6.819, 23.724], [1.908, 8.683, 18.081], [8.02, 6.824, 23.674], [9.381, 10.409, 19.751], [6.655, 3.317, 22.198], [0.624, 6.858, 18.367], [1.405, 3.324, 22.2], [1.599, 10.094, 20.13], [7.031, 8.662, 18.067], [8.066, 1.572, 21.717], [6.87, 10.337, 20.017], [8.023, 3.321, 23.675], [5.887, 6.786, 17.843], [4.064, 8.566, 23.296], [9.314, 8.57, 23.302], [8.053, 5.026, 19.622], [6.651, 6.817, 22.199], [9.317, 5.069, 23.302], [2.77, 6.822, 23.667], [4.069, 1.567, 23.299], [0.087, 5.0, 17.168], [0.771, 3.349, 18.369], [6.652, 10.318, 22.198], [0.286, 8.572, 21.912], [4.228, 5.823, 17.148], [7.058, 3.25, 20.134], [3.79, 7.399, 14.968], [5.215, 4.687, 14.854], [9.318, 1.572, 23.303], [3.149, 8.598, 19.681], [0.287, 1.576, 21.912], [2.815, 5.067, 21.714], [1.4, 6.821, 22.195], [1.654, 2.647, 16.344], [4.204, 3.662, 19.706], [0.286, 5.071, 21.91], [3.844, 5.715, 15.469], [8.953, 0.151, 15.645], [4.068, 3.156, 13.132], [2.868, 1.032, 12.411], [9.685, 5.854, 14.789], [0.698, 5.698, 15.565], [4.433, 8.649, 17.728], [6.647, 3.164, 13.08], [2.606, 10.349, 11.162], [7.55, 1.137, 16.202], [1.252, 7.232, 16.295], [1.97, 5.119, 18.682], [6.295, 10.456, 16.095], [10.365, 7.065, 12.129], [7.776, 4.933, 15.725], [1.039, 0.114, 16.394], [7.062, 5.121, 17.936], [9.903, 4.36, 12.087], [3.324, 5.163, 19.826], [8.163, 8.548, 15.996], [2.703, 1.206, 16.712], [2.257, 5.038, 14.991]]}, "structure_after_r2SCAN": {"cell_angstrom": [10.5, 10.5, 29.0], "elements": "O O O O O Si Si Si Si O Si Si O O O O O O O O Si Si O O Si Si O O O O Si O O Si Si O O Si O O Si Si Si Si O Si O O O O O O Si Si O O O Si O O O O O Si O O O O O Si O O Hf O Hf Hf Hf Hf O O O O O O O O O O O Hf O O O O O O O O O O O O O O Hf Hf Hf O O O O O Hf Hf Hf O O O O O Hf Hf Hf Hf Hf Hf O Hf O Hf Hf O O O O O Hf Hf O O Hf O O O Ge O O O O Ge O O Ge Ge O O O O Ca O O O Ge Ca Ge O", "tags": "0110100111100100111001010110001111000011111110111000011100000000001110012211112111212112212221211212122112122121212112121221222211221111212221121111111111111111111111", "positions_angstrom": [[1.5, 6.109, 8.607], [0.111, 1.791, 11.564], [0.466, 2.668, 13.998], [9.453, 1.032, 5.28], [9.716, 9.667, 11.817], [4.208, 8.184, 6.285], [9.647, 2.476, 6.075], [9.54, 5.832, 11.539], [0.278, 8.514, 11.402], [4.118, 9.527, 10.86], [6.865, 4.068, 9.367], [3.072, 6.487, 8.474], [7.533, 4.379, 7.976], [7.245, 7.138, 16.176], [8.498, 3.562, 5.661], [2.8, 2.696, 7.599], [2.131, 0.944, 9.852], [1.918, 3.551, 11.947], [5.904, 7.665, 11.314], [9.347, 2.106, 7.638], [7.524, 4.675, 6.39], [0.446, 3.122, 12.463], [7.769, 8.031, 7.719], [5.77, 2.989, 8.887], [6.704, 9.218, 7.748], [0.12, 6.874, 8.959], [7.986, 6.095, 11.941], [3.265, 4.152, 5.515], [8.193, 6.123, 6.005], [9.105, 8.671, 5.479], [3.227, 2.631, 12.062], [3.984, 10.708, 15.727], [9.105, 0.6, 9.78], [7.166, 2.294, 11.733], [9.963, 10.041, 5.791], [0.976, 9.902, 5.272], [5.645, 8.907, 6.564], [2.952, 1.328, 8.464], [6.086, 1.336, 10.964], [3.961, 2.692, 10.605], [6.452, 6.165, 11.406], [4.868, 8.259, 10.209], [9.464, 0.69, 11.346], [5.449, 4.118, 13.406], [9.707, 5.894, 9.897], [2.338, 2.895, 6.042], [4.858, 1.649, 17.795], [3.821, 7.015, 9.855], [6.356, 5.477, 9.941], [3.351, 7.867, 7.638], [0.69, 3.065, 5.91], [9.98, 10.101, 7.414], [4.397, 5.188, 6.153], [5.109, 1.857, 9.796], [5.83, 8.904, 9.08], [5.462, 5.342, 12.37], [5.934, 4.643, 5.95], [2.359, 10.478, 5.887], [3.961, 5.355, 7.721], [3.424, 9.337, 5.465], [2.252, 0.192, 7.519], [2.692, 1.472, 5.292], [4.458, 0.77, 8.727], [8.807, 7.499, 6.612], [10.143, 7.243, 7.475], [4.354, 6.725, 5.538], [0.323, 8.251, 9.797], [7.699, 3.339, 10.58], [8.256, 1.252, 12.254], [9.003, 0.622, 8.195], [7.481, 0.161, 7.765], [1.693, 9.133, 11.855], [4.786, 5.324, 23.42], [5.936, 3.573, 23.844], [8.97, 8.81, 19.706], [10.891, 1.893, 15.832], [3.542, 8.894, 16.36], [1.092, 10.544, 18.582], [11.186, 3.583, 23.848], [2.537, 1.693, 18.48], [4.846, 6.923, 19.754], [4.917, 10.622, 19.871], [3.494, 3.581, 23.795], [7.827, 1.59, 18.087], [6.257, 5.324, 22.03], [10.562, 1.936, 17.978], [10.441, 8.838, 18.172], [6.256, 8.826, 22.028], [11.183, 10.582, 23.843], [9.024, 1.986, 19.68], [8.741, 10.58, 23.794], [8.783, 8.83, 21.836], [6.258, 1.827, 22.026], [8.864, 2.876, 15.836], [3.492, 10.578, 23.791], [10.173, 3.821, 19.532], [7.606, 7.112, 20.138], [3.536, 1.833, 21.836], [2.271, 7.413, 20.223], [3.534, 8.831, 21.831], [2.32, 3.312, 20.251], [5.934, 10.576, 23.841], [5.931, 7.074, 23.843], [10.094, 6.832, 19.579], [6.339, 10.569, 18.347], [2.122, 10.582, 22.318], [4.014, 2.046, 19.818], [8.785, 5.328, 21.839], [11.182, 7.079, 23.844], [2.544, 8.938, 18.203], [8.74, 7.083, 23.794], [10.06, 10.681, 19.888], [7.375, 3.577, 22.319], [1.266, 7.11, 18.508], [2.125, 3.583, 22.32], [2.314, 10.395, 20.23], [7.645, 8.873, 18.183], [8.786, 1.832, 21.838], [7.56, 10.563, 20.124], [8.744, 3.58, 23.795], [6.477, 7.009, 17.961], [4.784, 8.826, 23.417], [10.035, 8.829, 23.422], [8.714, 5.29, 19.738], [7.371, 7.076, 22.319], [10.038, 5.329, 23.423], [3.49, 7.081, 23.787], [4.79, 1.826, 23.419], [0.71, 5.272, 17.322], [1.403, 3.615, 18.489], [7.373, 10.578, 22.318], [1.006, 8.831, 22.032], [4.84, 6.005, 17.24], [7.738, 3.507, 20.244], [4.331, 7.612, 15.094], [5.569, 4.772, 14.885], [10.038, 1.832, 23.423], [3.816, 8.853, 19.79], [1.008, 1.835, 22.032], [3.535, 5.326, 21.834], [2.12, 7.08, 22.315], [2.229, 2.875, 16.385], [4.846, 3.88, 19.806], [1.006, 5.33, 22.03], [4.357, 5.924, 15.585], [9.53, 0.375, 15.811], [4.129, 3.231, 13.249], [2.948, 1.074, 12.446], [10.209, 6.088, 14.946], [1.23, 5.969, 15.702], [5.049, 8.886, 17.835], [6.691, 3.125, 13.04], [2.673, 10.403, 11.186], [8.12, 1.373, 16.318], [1.822, 7.497, 16.416], [2.604, 5.368, 18.827], [6.881, 10.671, 16.221], [10.416, 7.098, 12.1], [8.285, 5.155, 15.813], [1.629, 0.338, 16.51], [7.714, 5.396, 18.048], [9.984, 4.402, 12.143], [3.988, 5.393, 19.944], [8.678, 8.783, 16.105], [3.307, 1.458, 16.785], [2.761, 5.286, 15.112]]}, "run_times": ["melt and quench of 2 cells with the learned potential PET-MAD, 64 runs (166 atoms): 2,285 to 4,811 s each on 4 vCPUs (AMD EPYC, Intel Xeon).", "r²SCAN relaxation, 128 runs (166 atoms): 95 to 694 s each on 16 vCPUs (AMD EPYC, Intel Xeon).", "HSE06 single point, 4 runs (166 atoms): 393 to 558 s each on 16 vCPUs (AMD EPYC)."]}